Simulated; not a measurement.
{"formula": "Cu2MgSiTe4", "space_group": "I-42m", "property": "point defect", "of": {"defect": "Mg vacancy"}, "method": {"name": "r²SCAN+rVV10 supercell at one k-point, searched from several starting structures in PBEsol, corrected for its size, and set against HSE06's band edges", "program": "VASP 6.6.1, with our DFT code for the band edges and the permittivity, and pydefect 0.10.1 for the correction", "known_error": "This sort of defect wasn't checked systematically, but donors' levels deeper than 0.1 eV were 0.4 eV from measured ones on average, and anion vacancies' 0.6 eV; formation energies were 0.5 eV off for Schottky and Frenkel pairs, nearly all in halides, and a like calculation of neutral oxygen vacancies was 0.8 eV off."}, "notes": ["Charges from +2 to −2 were calculated, in a supercell of 48 atoms whose images lie 11.3 Å apart. There, at one mean-value k-point, away from Γ, VASP relaxed ten defect structures with PBEsol, and then, with r²SCAN+rVV10, the best at each charge that the defect held. A relaxation stops, often at its first step in the second functional, once it is predicted to gain under 4 meV more in the first or 8 meV in the second, and that gain is counted. One that runs out of steps may have up to 50 meV left. The size correction (after Kumagai and Oba) uses a static permittivity of 10.5 to 11.1 by axis.", "At a charge of 0 or above, the vacancy's holes can bond the anions around it in many ways. So further starting structures brought those anions together, or moved one towards the empty site. The most promising new structures, if any, were also relaxed in r²SCAN+rVV10, and count where it finds them clearly lower. A still lower one isn't ruled out.", "The remaining notes are on the crystal's structure and ground state.", "r²SCAN+rVV10 puts Cu's and Ag's filled d levels too high, so such a compound's gap is typically 0.6 to 1.1 eV too narrow, and can close.", "With spin–orbit coupling a gap in r²SCAN+rVV10 is usually too narrow, so it needn't be nearer the real one than the gap without."], "caution": "Some of these results are doubtful; see the notes after them.", "structure": {"cell": {"a": 6.11, "c": 11.741}, "sites": [["Cu", "4d", 0, 0.5, 0.25], ["Mg", "2a", 0, 0, 0], ["Si", "2b", 0, 0, 0.5], ["Te", "8i", 0.232, 0.232, 0.3667]], "relaxed_in": "r²SCAN+rVV10", "starting_structure": "a calculated one, made by putting other elements into a structure from the Materials Project or the Crystallography Open Database and relaxing it with the learned potential PET-OMat"}, "values": {"host_band_gap_eV": 1.56, "stable_charges": [0, -1, -2], "further_charges_may_be_stable": true, "transition_levels": [{"charges": "0/-1", "above_valence_band_eV": null, "below_conduction_band_eV": null}, {"charges": "-1/-2", "above_valence_band_eV": 0.38, "below_conduction_band_eV": 1.18}], "formation_energy_with_fermi_level_at_valence_band_top_eV": {"0": null, "-1": 1.46, "-2": 1.84}, "formation_energy_with_fermi_level_in_mid_gap_eV": 0.28, "growth_for_these_energies": {"favours_the_defect": "most", "chemical_potentials_from_elements_at_0_K_eV": {"Mg": -1.91}, "in_equilibrium_with": ["the phases into which the crystal would decompose, in its place", "solid Cu₄Si from our own calculations", "solid MgTe from the Materials Project", "solid Si₂Te₃ from our own calculations", "solid Cu₃SiTe₄ from Alexandria"]}, "unpaired_electrons": {"-1": 1, "-2": 0}}, "ground_state": {"method": "r²SCAN+rVV10", "program": "our DFT code", "energy_above_hull_meV_per_atom": 25, "magnetic_order": "none"}, "notes_on_the_results": {"notes": ["Aligned by the mean electrostatic potential, HSE06's valence-band top lies 0.45 eV below r²SCAN+rVV10's, and its conduction-band bottom 0.09 eV above r²SCAN+rVV10's, whose gap is 1.02 eV with the supercell's settings. These values leave out spin–orbit coupling, which narrows the ground state's gap by 0.15 eV. Unless it is said below, a deep level stays put while those edges move, so its depth changes by that edge's shift.", "The level (0/−1) isn't given: a further hole may well be held like the one before it, but this method can't show how deeply. It isn't known whether the defect can turn positive. At a charge of −1 the hole has a wide orbital made of the band's own states, so that hole's energy is counted from the valence-band top, and moves with it from r²SCAN to HSE06.", "At a charge of −2, its 4 nearest Te (at first 2.80 Å away) move about 0.25 Å inwards. At a charge of −1, with one unpaired electron, its 4 nearest Te (at first 2.80 Å away) move about 0.25 Å inwards.", "These energies put the crystal 25 meV per atom above its competing phases of other formulas, which is within the functional's error, so it is taken as level with them, which narrows the chemical potentials' range or fixes them.", "The following capture's numbers are only for information, and aren't settled, since a carrier has a wide orbital, which so small a cell confines. At a charge of −1 the defect can capture an electron from the conduction-band bottom, which frees 1.18 eV. The atoms then move, by 0.9 amu^½ Å in mass-weighted distance, and give 0.05 eV to phonons, so the emission peaks at 1.14 eV. Of that relaxation, 0.03 eV is the correction for the cell's size, mostly for the ions' polarisation beyond it. The motion and its forces are only those within the cell. They relax too little within the cell for the phonons' energy to be told from noise, but by a classical estimate the band is 0.12 eV wide at half its height at 300 K. As it came, that energy is 21 meV, for a Huang–Rhys factor of 2.2, which is only for information. The two states' parabolas cross 7.0 eV up, which is the classical barrier to capture without light. Any error in HSE06's gap passes into these energies.", "With the Fermi level at the conduction-band bottom, Cu on Mg's site and a distant vacancy of Cu together cost 0.6 eV less, so there this vacancy may turn into such a pair.", "These numbers aren't settled, and are only for information. With the Fermi level at the valence-band top, the formation energy came out at 1.39 eV or less at a charge of 0. A bound isn't a run's energy, but that of the next charge with a weakly bound carrier added.", "With the Fermi level less than 0.64 eV below the conduction-band bottom its energy is below zero, so it would form until it had pushed the Fermi level back."]}, "run_times": {"this_property": ["Our DFT code, r²SCAN single point, 2 runs (8 atoms): 13 s (75 k-points) and 15 s (200 k-points) on 4 vCPUs (Intel Xeon).", "Our DFT code, r²SCAN single point with band energies, 3 runs (8 atoms): from 6 s (75 k-points, bands at 14 k-points) to 10 s (75 k-points, bands at 49 k-points) on 4 vCPUs, summing to 24 s.", "Our DFT code, HSE06 single point with band energies (8 atoms, 75 k-points, bands at 4 k-points): 74 s on 16 vCPUs (AMD EPYC).", "Our DFT code, r²SCAN DFPT Γ-point phonons, permittivity and Born charges with their ground state (8 atoms, 5×5×5 k-mesh, further k-points of its own for the field's response): 60 s on 16 vCPUs (AMD EPYC).", "pydefect, finite-size charge corrections, 8 runs: 2 to 3 s each on 4 vCPUs (AMD EPYC), summing to 20 s.", "Its runs, timed or not, include those on the perfect crystal, and any on an element, but not those behind its hull of competing phases."]}}